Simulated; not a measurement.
{"molecule": "HfCl2(NEt2)", "what": "How dichloro(diethylamido)hafnium ionises, takes up an electron and breaks into ions, in the gas", "formula": "C4H10Cl2HfN", "ligands": {"NEt2": "diethylamido"}, "about": "Each species is calculated as one molecule in vacuum, in its lowest form found. Molecules are chosen to fill series, and some have never been made.", "series": ["The ions of MCl2(NEt2), in the gas", "The ions of HfCl2X, in the gas", "The ions of HfClₙ(NEt2), in the gas", "The ions of HfCl₃₋ₙ(NEt2)ₙ, in the gas", "Ions by the loss of Cl from MCl2(NEt2), in the gas", "Ions by the loss of Cl from HfCl2X, in the gas", "Ions by the loss of NEt2 from MCl2(NEt2), in the gas", "Ions by the loss of X from HfCl2X, in the gas", "Ions by the loss of NEt2 from HfClₙ(NEt2), in the gas"], "method": {"program": "PySCF 2.15.1, with density fitting. Our own code converges most of its orbitals, by direct minimisation, moves the atoms, and does some of its sums in a faster order.", "structures": "Relaxed in ωB97X-D3(BJ) and def2-TZVP (def2-SVP on C and H past 12 atoms), with core potentials beyond Kr, and with diffuse s and p functions for an anion. Differences of its forces gave the harmonic vibrations. Hirshfeld's charges and spins rest on spherical, spin-restricted Hartree–Fock atoms in their ground configurations, with fractional fillings.", "search": "A neutral's shapes, conformers and spins were searched with the learned potential OrbMol-v2, and then with DFT. Each ion was relaxed in its likely spins, first in def2-SVP, from the neutral's structure, from forms that the potential proposed and, with up to 8 atoms, from stretched and bent ones. It's the lowest form that any start reached, even if its bonds changed. Other isomers weren't searched for, and may lie lower.", "energies": "Differences of single points on those structures, with all electrons and scalar relativity (X2C), in x2c-TZVPPall with diffuse s, p and d functions (on H, x2c-TZVPall with a diffuse s). Each electronic state is the lowest found in ωB97X-D3(BJ), and the other methods start from it. Open shells are unrestricted, and so is a singlet where that was found to lower it. The main method is ωB97M-V, whose VV10 term is added after convergence, and B2GP-PLYP is a double hybrid. Each species has the spin that is lowest in ωB97M-V, unless all three other functionals put another lower. PBE0, and r²SCAN more so, tend to spread a hole or an extra electron too widely, which makes such ions too stable. An anion counts only if it holds its electron, in ωB97M-V and at its own structure, since the energy of one that doesn't depends on the basis.", "shared_terms": "Every method's value includes the same spin–orbit shift, from two-component X2C with Boettger's screening, in a split-valence basis, with 30% exact and 70% non-collinear Slater exchange, whose spin part is scaled where a transition metal's spin would otherwise change. In tests that scaling itself lowered a state by up to 0.14 eV (2% of an ionisation energy), and which states had it isn't recorded. The shift can also miss much of a degenerate level's lowering, which matters most in small radicals of heavy metals. Adiabatic values and thresholds are for 0 K, with the same unscaled zero-point energies. Vertical ones have none. An affinity is positive where the anion lies below the neutral.", "neutrals_whose_search_was_refined_in_PBE0-D3(BJ)_in_dft": ["HfCl2(NEt2)", "HfCl2", "NEt2"]}, "checks_against_measurements": ["On 24 measured vertical ionisation energies of transition metals' compounds (d⁰ and d¹⁰ halides and oxides, metallocenes and two carbonyls), ωB97M-V is off by a mean of 0.22 eV (2.3%), which passes the limit of 5% that was set beforehand, as do its trends. It had no case like this one, so this counts as unchecked.", "On 23 measured adiabatic ionisation energies of transition metals' compounds (small oxides, carbonyls, Cp compounds and three monofluorides), ωB97M-V is off by a mean of 0.22 eV (2.9%), which passes the limit of 5% that was set beforehand, as do its trends. It had no case like this one, so this counts as unchecked.", "On 36 measured adiabatic electron affinities of transition metals' compounds (mostly oxides and carbonyls, with only two halides), ωB97M-V is off by a mean of 0.20 eV (9.8%), which passes the limit of 12% that was set beforehand, as do its trends. It had no case like this one, so this counts as unchecked.", "On 14 measured vertical detachment energies (two thirds of them of metal halides' closed-shell anions), ωB97M-V is off by a mean of 0.13 eV (2.7%), but that is too few to judge. It gave no value for 1 more. Its mean signed error is -2.0%, and its largest is 0.22 eV. Its differences between related molecules are 17% off, and 5 of the 5 that are clearly not zero have the right sign. The other methods' mean errors are PBE0-D3(BJ) 11.1% on 14, r²SCAN-D4 15.0% on 14, B2GP-PLYP-D3(BJ) 5.4% on 14, CCSD(T) 1.2% on 14.", "On 16 measured thresholds of dissociative ionisation (of halomethanes, three hydrides and three carbonyls), ωB97M-V is off by a mean of 0.25 eV (2.1%), which passes the limit of 3% that was set beforehand, as do its trends. It had no case like this one, so this counts as unchecked.", "Vertical affinities and the other thresholds have no check of their own."], "check_of_the_search": "120 of these molecules, of up to 25 atoms, were drawn at random and calculated again from other starts, with twice the search. Of 63 main-group ones, 59 kept their ionisation energies and adiabatic affinity within 0.05 eV (about 0.5% of an ionisation energy), and in 1 a value changed by over 0.2 eV or only one search found the ion. Of 57 with a transition metal, 54 kept their ionisation energies and adiabatic affinity within 0.05 eV (about 0.5% of an ionisation energy), and in none a value changed by over 0.2 eV or only one search found the ion.", "check_in_a_second_code": "Psi4 1.11 repeated ωB97M-V's single points for 56 small molecules drawn at random, from its own first guess and with no search for the electronic state. Of 99 adiabatic ionisation energies and affinities, 88 agree within 0.02 eV (about 0.2% of an ionisation energy, or 1% of an affinity), and 9 differ by over 0.1 eV. In 8 of those Psi4's total energies are the higher, as they would be if it stopped in a higher state. The median difference is 0.3 meV. ", "doubts": ["Some of these results are doubtful; see the notes after them."], "ionisation": {"vertical_ionisation_energy": {"eV": {"ωB97M-V": 6.9, "PBE0-D3(BJ)": 6.9, "r²SCAN-D4": 6.95, "B2GP-PLYP-D3(BJ)": 6.83}, "agreement": "They agree on its sign, and span 0.12 eV (2% of ωB97M-V's).", "of_which_eV": {"spin–orbit": 0.01}}, "adiabatic_ionisation_energy": {"the_ion_is": "rearranged", "eV": {"ωB97M-V": 6.29, "PBE0-D3(BJ)": 6.28, "r²SCAN-D4": 6.31, "B2GP-PLYP-D3(BJ)": 6.26}, "agreement": "They agree on its sign, and span 0.05 eV (1% of ωB97M-V's).", "of_which_eV": {"zero-point": 0.01, "spin–orbit": -0.04}}, "the_ion's_relaxation_from_the_neutral's_structure_in_ωB97M-V_eV": -0.56, "the_orbital_that_is_emptied_in_ωB97M-V": {"percent_on": {"Hf 5d": 62, "Hf 6s": 31, "beyond the free atoms' filled and partly filled shells": 6}, "rms_radius_Å": 1.6, "without_that_electron_it_is_a": "singlet"}, "notes": ["HfCl2(NEt2)⁺ has 1 new Hf–C contact at a bonding distance (2.44 Å) and 1 new Hf–H contact at a bonding distance (2.36 Å).", "A spectrum is unlikely to show the adiabatic value, since that form is so unlike the neutral, and a barrier may lie between them.", "In the search's def2-SVP, the lowest form with the neutral's bonds is a singlet 0.4 eV higher, which may not be a minimum."]}, "attachment": {"vertical_electron_affinity": {"eV": {"ωB97M-V": 0.73, "PBE0-D3(BJ)": 0.64, "r²SCAN-D4": 0.59, "B2GP-PLYP-D3(BJ)": 0.76}, "agreement": "They agree on its sign, and span 0.17 eV (23% of ωB97M-V's).", "of_which_eV": {"spin–orbit": 0.01}}, "adiabatic_electron_affinity": {"eV": {"ωB97M-V": 0.84, "PBE0-D3(BJ)": 0.7, "r²SCAN-D4": 0.62, "B2GP-PLYP-D3(BJ)": 0.84}, "agreement": "They agree on its sign, and span 0.22 eV (26% of ωB97M-V's).", "of_which_eV": {"zero-point": 0.04, "spin–orbit": 0.0}}, "anion's_vertical_detachment_energy": {"eV": {"ωB97M-V": 1.05, "PBE0-D3(BJ)": 0.91, "r²SCAN-D4": 0.83, "B2GP-PLYP-D3(BJ)": 1.03}, "agreement": "They agree on its sign, and span 0.22 eV (21% of ωB97M-V's).", "of_which_eV": {"spin–orbit": 0.01}}, "the_ion's_relaxation_from_the_neutral's_structure_in_ωB97M-V_eV": -0.08, "the_extra_electron's_orbital_in_the_relaxed_anion_in_ωB97M-V": {"percent_on": {"Hf 5d": 48, "Hf 6s": 44, "beyond the free atoms' filled and partly filled shells": 6}, "rms_radius_Å": 2.1, "without_that_electron_it_is_a": "doublet"}}, "breaking": {"a_threshold_is": "The least energy that an electron has to bring, for two parts at rest in their lowest forms. An ion can appear later than that, since no barrier or rate of breaking is calculated, and attachment happens only at the molecule's resonances, which aren't calculated either. A negative threshold means that the step gives out energy. To break a bond into neutrals or an ion pair, an electron usually has to excite the molecule first, which can take several eV more than the energy given. Only the breaks that are listed were calculated, and another, such as one within a ligand or the loss of H2 or HX, may need less.", "breaks": [{"parts": [{"species": "HfCl(NEt2)", "name": "chloro(diethylamido)hafnium", "spins": {"HfCl(NEt2)": "singlet", "HfCl(NEt2)⁺": "doublet", "HfCl(NEt2)⁻": "doublet"}, "in_ωB97M-V_eV": {"adiabatic ionisation energy, to HfCl(NEt2)⁺ (rearranged)": 6.16, "adiabatic electron affinity": 0.5}, "notes": ["HfCl(NEt2)⁺ has 1 new Hf–C contact at a bonding distance (2.48 Å) and 1 new Hf–H contact at a bonding distance (2.37 Å).", "In the search's def2-SVP, the lowest form with the neutral's bonds is a doublet 0.2 eV higher, which may not be a minimum."]}, {"species": "Cl", "name": "chlorine atom", "spins": {"Cl": "doublet", "Cl⁺": "triplet", "Cl⁻": "singlet"}, "in_ωB97M-V_eV": {"adiabatic ionisation energy": 12.99, "adiabatic electron affinity": 3.59}}], "thresholds": [{"bond dissociation energy at 0 K": "HfCl2(NEt2) → HfCl(NEt2) + Cl", "eV": {"ωB97M-V": 5.15, "PBE0-D3(BJ)": 5.27, "r²SCAN-D4": 5.47, "B2GP-PLYP-D3(BJ)": 5.19}, "agreement": "They agree on its sign, and span 0.32 eV (6% of ωB97M-V's).", "of_which_eV": {"zero-point": -0.02, "spin–orbit": -0.08}}, {"dissociative ionisation": "e⁻ + HfCl2(NEt2) → HfCl(NEt2)⁺ (rearranged) + Cl + 2 e⁻", "eV": {"ωB97M-V": 11.3, "PBE0-D3(BJ)": 11.22, "r²SCAN-D4": 11.29, "B2GP-PLYP-D3(BJ)": 11.26}, "agreement": "They agree on its sign, and span 0.08 eV (1% of ωB97M-V's).", "of_which_eV": {"zero-point": -0.02, "spin–orbit": -0.05}, "dissociation_energy_of_HfCl2(NEt2)⁺_into_these_in_ωB97M-V_eV": 5.01}, {"dissociative ionisation": "e⁻ + HfCl2(NEt2) → HfCl(NEt2) + Cl⁺ + 2 e⁻", "eV": {"ωB97M-V": 18.13, "PBE0-D3(BJ)": 18.24, "r²SCAN-D4": 18.5, "B2GP-PLYP-D3(BJ)": 18.08}, "agreement": "They agree on its sign, and span 0.42 eV (2% of ωB97M-V's).", "of_which_eV": {"zero-point": -0.02, "spin–orbit": -0.06}, "dissociation_energy_of_HfCl2(NEt2)⁺_into_these_in_ωB97M-V_eV": 11.84}, {"dissociative attachment": "e⁻ + HfCl2(NEt2) → HfCl(NEt2)⁻ + Cl", "eV": {"ωB97M-V": 4.65, "PBE0-D3(BJ)": 4.71, "r²SCAN-D4": 4.87, "B2GP-PLYP-D3(BJ)": 4.68}, "agreement": "They agree on its sign, and span 0.22 eV (5% of ωB97M-V's).", "of_which_eV": {"zero-point": -0.08, "spin–orbit": -0.12}, "dissociation_energy_of_HfCl2(NEt2)⁻_into_these_in_ωB97M-V_eV": 5.49}, {"dissociative attachment": "e⁻ + HfCl2(NEt2) → HfCl(NEt2) + Cl⁻", "eV": {"ωB97M-V": 1.56, "PBE0-D3(BJ)": 1.75, "r²SCAN-D4": 1.9, "B2GP-PLYP-D3(BJ)": 1.68}, "agreement": "They agree on its sign, and span 0.34 eV (22% of ωB97M-V's).", "of_which_eV": {"zero-point": -0.02, "spin–orbit": -0.04}, "dissociation_energy_of_HfCl2(NEt2)⁻_into_these_in_ωB97M-V_eV": 2.4}, {"ion pair": "e⁻ + HfCl2(NEt2) → HfCl(NEt2)⁺ (rearranged) + Cl⁻ + e⁻", "eV": {"ωB97M-V": 7.72, "PBE0-D3(BJ)": 7.7, "r²SCAN-D4": 7.72, "B2GP-PLYP-D3(BJ)": 7.75}, "agreement": "They agree on its sign, and span 0.05 eV (1% of ωB97M-V's).", "of_which_eV": {"zero-point": -0.02, "spin–orbit": -0.01}}]}, {"parts": [{"species": "HfCl2", "name": "hafnium dichloride", "spins": {"HfCl2": "singlet", "HfCl2⁺": "doublet", "HfCl2⁻": "doublet"}, "in_ωB97M-V_eV": {"adiabatic ionisation energy": 7.66, "adiabatic electron affinity": 1.25}}, {"species": "NEt2", "name": "diethylaminyl radical", "spins": {"NEt2": "doublet", "NEt2⁺": "singlet", "NEt2⁻": "singlet"}, "in_ωB97M-V_eV": {"adiabatic ionisation energy, to NEt2⁺ (rearranged)": 5.09, "adiabatic electron affinity": 0.66}, "notes": ["NEt2⁺ has 1 stretched or broken C–H bond (1.97 Å) and 1 new N–H contact at a bonding distance (1.02 Å).", "In the search's def2-SVP, the lowest form with the neutral's bonds is a triplet 3.6 eV higher, which may not be a minimum."]}], "thresholds": [{"bond dissociation energy at 0 K": "HfCl2(NEt2) → HfCl2 + NEt2", "eV": {"ωB97M-V": 3.92, "PBE0-D3(BJ)": 4.08, "r²SCAN-D4": 4.12, "B2GP-PLYP-D3(BJ)": 4.21}, "agreement": "They agree on its sign, and span 0.29 eV (7% of ωB97M-V's).", "of_which_eV": {"zero-point": -0.12, "spin–orbit": -0.01}}, {"dissociative ionisation": "e⁻ + HfCl2(NEt2) → HfCl2⁺ + NEt2 + 2 e⁻", "eV": {"ωB97M-V": 11.58, "PBE0-D3(BJ)": 11.48, "r²SCAN-D4": 11.47, "B2GP-PLYP-D3(BJ)": 11.67}, "agreement": "They agree on its sign, and span 0.20 eV (2% of ωB97M-V's).", "of_which_eV": {"zero-point": -0.11, "spin–orbit": 0.03}, "dissociation_energy_of_HfCl2(NEt2)⁺_into_these_in_ωB97M-V_eV": 5.29}, {"dissociative ionisation": "e⁻ + HfCl2(NEt2) → HfCl2 + NEt2⁺ (rearranged) + 2 e⁻", "eV": {"ωB97M-V": 9.01, "PBE0-D3(BJ)": 9.25, "r²SCAN-D4": 9.38, "B2GP-PLYP-D3(BJ)": 9.28}, "agreement": "They agree on its sign, and span 0.37 eV (4% of ωB97M-V's).", "of_which_eV": {"zero-point": 0.01, "spin–orbit": -0.01}, "dissociation_energy_of_HfCl2(NEt2)⁺_into_these_in_ωB97M-V_eV": 2.72}, {"dissociative attachment": "e⁻ + HfCl2(NEt2) → HfCl2⁻ + NEt2", "eV": {"ωB97M-V": 2.67, "PBE0-D3(BJ)": 2.8, "r²SCAN-D4": 2.88, "B2GP-PLYP-D3(BJ)": 2.86}, "agreement": "They agree on its sign, and span 0.21 eV (8% of ωB97M-V's).", "of_which_eV": {"zero-point": -0.12, "spin–orbit": -0.06}, "dissociation_energy_of_HfCl2(NEt2)⁻_into_these_in_ωB97M-V_eV": 3.51}, {"dissociative attachment": "e⁻ + HfCl2(NEt2) → HfCl2 + NEt2⁻", "eV": {"ωB97M-V": 3.26, "PBE0-D3(BJ)": 3.5, "r²SCAN-D4": 3.52, "B2GP-PLYP-D3(BJ)": 3.54}, "agreement": "They agree on its sign, and span 0.28 eV (9% of ωB97M-V's).", "of_which_eV": {"zero-point": -0.2, "spin–orbit": -0.01}, "dissociation_energy_of_HfCl2(NEt2)⁻_into_these_in_ωB97M-V_eV": 4.1}, {"ion pair": "e⁻ + HfCl2(NEt2) → HfCl2⁻ + NEt2⁺ (rearranged) + e⁻", "eV": {"ωB97M-V": 7.76, "PBE0-D3(BJ)": 7.97, "r²SCAN-D4": 8.14, "B2GP-PLYP-D3(BJ)": 7.92}, "agreement": "They agree on its sign, and span 0.38 eV (5% of ωB97M-V's).", "of_which_eV": {"zero-point": 0.0, "spin–orbit": -0.06}}]}], "notes": ["In ωB97M-V the lowest dissociative ionisation here is e⁻ + HfCl2(NEt2) → HfCl2 + NEt2⁺ (rearranged) + 2 e⁻, at 9.01 eV. It's the lowest in the other methods too.", "Of the thresholds given, the lowest whose ion keeps its own bonds is e⁻ + HfCl2(NEt2) → HfCl2⁺ + NEt2 + 2 e⁻, at 11.58 eV.", "In ωB97M-V the lowest dissociative attachment here is e⁻ + HfCl2(NEt2) → HfCl(NEt2) + Cl⁻, at 1.56 eV. It's the lowest in the other methods too."]}, "structures": [{"species": "HfCl2(NEt2)", "spin": "doublet", "⟨S²⟩_in_ωB97M-V": 0.75, "in_ωB97X-D3(BJ)": {"parts": [{"part": "Hf", "count": 1, "Hirshfeld_charge_e": 0.52, "Hirshfeld_spin": 0.93}, {"part": "Cl", "count": 1, "distances_Å": {"Hf–Cl": 2.363}, "Hirshfeld_charge_e": -0.24, "Hirshfeld_spin": 0.02}, {"part": "Cl", "count": 1, "distances_Å": {"Hf–Cl": 2.351}, "Hirshfeld_charge_e": -0.23, "Hirshfeld_spin": 0.02}, {"part": "NEt2", "count": 1, "distances_Å": {"Hf–N": 1.996}, "Hirshfeld_charge_e": -0.06, "Hirshfeld_spin": 0.03}], "angles_degrees": {"Cl–Hf–Cl": [122], "Cl–Hf–N": [117, 120]}, "zero_point_energy_eV": 3.85, "atoms_Å": "Hf 0.000 0.000 0.000; Cl 2.360 0.122 -0.005; Cl -1.306 0.751 -1.806; C 0.663 -0.669 3.722; C 0.061 -1.334 2.487; N -0.867 -0.490 1.730; C -2.140 -0.226 2.377; C -3.075 0.557 1.467; H -0.114 -0.400 4.454; H 1.203 0.248 3.440; H 1.372 -1.348 4.220; H -0.441 -2.282 2.758; H 0.892 -1.635 1.812; H -2.611 -1.186 2.664; H -1.982 0.338 3.315; H -4.028 0.769 1.974; H -2.629 1.524 1.178; H -3.298 -0.003 0.545"}}, {"species": "HfCl2(NEt2)⁺", "spin": "singlet", "spins_relaxed": ["singlet", "triplet"], "starts_relaxed": {"by the learned potential": 60, "by DFT": 5}, "in_ωB97X-D3(BJ)": {"parts": [{"part": "Hf", "count": 1, "Hirshfeld_charge_e": 0.84}, {"part": "Cl", "count": 2, "distances_Å": {"Hf–Cl": 2.302}, "Hirshfeld_charge_e": -0.12}, {"part": "NEt2", "count": 1, "distances_Å": {"Hf–N": 1.935}, "Hirshfeld_charge_e": 0.4}], "angles_degrees": {"Cl–Hf–Cl": [116], "Cl–Hf–N": [111, 112]}, "zero_point_energy_eV": 3.857, "atoms_Å": "Hf 0.000 0.000 0.000; Cl -1.009 0.291 2.048; Cl 1.595 -1.654 -0.107; C 2.589 2.207 0.687; C 1.690 2.681 -0.446; N 0.650 1.688 -0.687; C -0.336 1.954 -1.744; C -1.343 0.779 -1.886; H 3.092 1.263 0.423; H 2.008 2.063 1.615; H 3.370 2.949 0.904; H 1.214 3.645 -0.194; H 2.270 2.829 -1.373; H 0.171 2.072 -2.716; H -0.909 2.871 -1.529; H -2.045 0.970 -2.709; H -2.032 0.643 -1.013; H -0.874 -0.192 -2.195"}}, {"species": "HfCl2(NEt2)⁻", "spin": "singlet", "spins_relaxed": ["singlet", "triplet"], "starts_relaxed": {"by the learned potential": 60, "by DFT": 6}, "in_ωB97X-D3(BJ)": {"parts": [{"part": "Hf", "count": 1, "Hirshfeld_charge_e": 0.04}, {"part": "Cl", "count": 2, "distances_Å": {"Hf–Cl": 2.412}, "Hirshfeld_charge_e": -0.35}, {"part": "NEt2", "count": 1, "distances_Å": {"Hf–N": 2.036}, "Hirshfeld_charge_e": -0.34}], "angles_degrees": {"Cl–Hf–Cl": [145], "Cl–Hf–N": [107]}, "zero_point_energy_eV": 3.814, "atoms_Å": "Hf 0.000 0.000 0.000; Cl 2.110 -1.164 0.110; Cl -1.299 1.639 -1.201; C -0.343 -2.212 3.340; C -1.073 -2.045 2.003; N -1.147 -0.671 1.542; C -2.082 0.197 2.234; C -3.550 -0.072 1.887; H -0.300 -3.275 3.637; H -0.845 -1.658 4.150; H 0.686 -1.830 3.253; H -2.081 -2.501 2.069; H -0.538 -2.630 1.232; H -1.942 0.142 3.333; H -1.839 1.239 1.961; H -3.851 -1.098 2.155; H -3.708 0.058 0.805; H -4.217 0.625 2.426"}}], "notes_on_the_results": {"doubts": ["In the reference determinant of B2GP-PLYP-D3(BJ), HfCl2 is a mixture of spins (⟨S²⟩ is 0.64, against 0.00 for a pure singlet), which makes B2GP-PLYP-D3(BJ) less sure."]}, "run_times": ["ωB97X-D3(BJ) relaxations of a neutral species, with its vibrations, and its single points in four functionals and with spin–orbit coupling, and its ions at that structure, its Hartree–Fock orbitals and its dipole in small fields, in PySCF, 2 runs (17 to 18 atoms): 2,223 to 3,574 s each on 8 vCPUs (AMD EPYC).", "search over the ions' shapes, conformers and spins, with the learned potential OrbMol-v2, 4 runs (3 to 18 atoms): 21 to 216 s each on 4 vCPUs (AMD EPYC, Intel Xeon).", "ωB97X-D3(BJ) relaxations of a cation, with its vibrations, and its single points in four functionals and with spin–orbit coupling, in PySCF, 2 runs (17 to 18 atoms): 1,126 to 1,913 s each on 8 vCPUs (AMD EPYC).", "ωB97X-D3(BJ) relaxations of an anion, with its vibrations, and its single points in four functionals and with spin–orbit coupling, in PySCF, 2 runs (17 to 18 atoms): 2,234 to 2,313 s each on 8 vCPUs (AMD EPYC).", "search over shapes, conformers and spins, with the learned potential OrbMol-v2 (17 atoms): 100 s on 4 vCPUs (AMD EPYC).", "ωB97X-D3(BJ) relaxations of a neutral species, with its vibrations, and its single points in four functionals and with spin–orbit coupling, and its ions at that structure, its Hartree–Fock orbitals and its dipole in small fields, in PySCF, 3 runs (1 to 15 atoms): 20 to 705 s each on 4 vCPUs (AMD EPYC).", "ωB97X-D3(BJ) relaxations of a cation, with its vibrations, and its single points in four functionals and with spin–orbit coupling, in PySCF, 3 runs (1 to 15 atoms): 14 to 371 s each on 4 vCPUs (AMD EPYC).", "ωB97X-D3(BJ) relaxations of an anion, with its vibrations, and its single points in four functionals and with spin–orbit coupling, in PySCF, 3 runs (1 to 15 atoms): 13 to 432 s each on 4 vCPUs (AMD EPYC)."]}